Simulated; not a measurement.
{"formula": "Ba2SrCr2O8", "space_group": "P1", "property": "relaxed structure and formation energy", "method": {"name": "r²SCAN+U (U = 1 eV on Cr)", "program": "dft", "known_error": "On oxides and halides with a U in our tests, it missed measured formation enthalpies by 0.03 eV per atom and volumes by 1% on average. Its competing phases and elements may have used any of our builds. Put on one zero, their energies agreed within 0.13 meV per atom in nine of ten, but about one magnetic run in fifty ended in another state."}, "notes": ["The hull is built from a list of measured and predicted phases of these elements, in the same method. Most of those were relaxed by a learned potential and then loosely by DFT, which in a few left the potential's cell as it was.", "The energies of the metals with a U, and of O₂, F₂ and Cl₂, each have a shift that is fitted to measured formation enthalpies.", "A label such as Ba1 counts that element's sites, in the structure's order.", "The formation energy is relative to bcc Ba, fcc Sr (ferromagnetic in r²SCAN, unlike the real metal; the moments lower that metal by about 8 meV per Sr atom), Cr's fitted energy and O₂'s fitted energy.", "Our list of phases has no other structure of this formula, so none was compared.", "r²SCAN+U can choose the wrong magnetic order, or give one to a crystal that really has none.", "With a U, an order of the d orbitals can distort a crystal far more than it really does."], "caution": "Some of these results are doubtful; see the notes after them.", "structure": {"cell": {"a": 5.683, "b": 5.692, "c": 7.711, "alpha": 68.42, "beta": 68.71, "gamma": 60.28}, "sites": [["Ba", "1a", 0, 0, 0], ["Ba", "1a", 0.2246, 0.197, 0.3861], ["Sr", "1a", 0.409, 0.4112, 0.7709], ["Cr", "1a", 0.6116, 0.6117, 0.164], ["Cr", "1a", 0.7955, 0.7971, 0.6108], ["O", "1a", 0.4494, 0.9774, 0.6959], ["O", "1a", 0.4743, 0.4846, 0.0744], ["O", "1a", 0.4918, 0.9637, 0.076], ["O", "1a", 0.5023, 0.5382, 0.4042], ["O", "1a", 0.8427, 0.8922, 0.3717], ["O", "1a", 0.8859, 0.4478, 0.6887], ["O", "1a", 0.9622, 0.4737, 0.0801], ["O", "1a", 0.9832, 0.8762, 0.6916]], "relaxed_in": "r²SCAN+U (U = 1 eV on Cr)", "before_relaxation": {"source": "a calculated one, made by putting other elements into a structure from the Materials Project or the Crystallography Open Database and relaxing it with the learned potential PET-OMat", "space_group": "R3m", "cell": {"a": 5.793, "c": 21.188}, "sites": [["Ba", "3a", 0, 0, 0], ["Ba", "3a", 0, 0, 0.205], ["Sr", "3a", 0, 0, 0.4116], ["Cr", "3a", 0, 0, 0.612], ["Cr", "3a", 0, 0, 0.7966], ["O", "3a", 0, 0, 0.531], ["O", "3a", 0, 0, 0.8767], ["O", "9b", 0.162, 0.838, 0.7691], ["O", "9b", 0.1721, 0.8279, 0.3076]]}}, "values": {"formation_energy_eV_per_atom": -2.672, "energy_above_hull_meV_per_atom": 7, "band_gap_eV": 0.54, "gap_is_direct": false, "least_direct_gap_eV": 0.59, "density_g_per_cm3": 5.03, "volume_Å3_per_atom": 15.1, "magnetic_order": "ferromagnetic", "kind_of_order_is_decided_in_this_method": true, "net_moment_μB_per_formula_unit": 2.0, "dimensions_of_bonding": 3, "is_polar": true, "nearest_neighbours_Å": {"Cr–O": 1.68, "Sr–O": 2.57, "Ba–O": 2.6}, "neighbours": {"Ba1": "10 O at 2.60 to 2.95 Å", "Ba2": "12 O at 2.71 to 3.54 Å and 6 Cr at 3.54 to 3.72 Å", "Sr": "10 O (7 at 2.57 to 2.76 and 3 at 3.15 to 3.22 Å)", "Cr1 and Cr2": "4 O at 1.68 to 1.71 Å [CrO₄ tetrahedron, angles 105 to 115°]", "O1, O6 and O8": "1 Cr at 1.70 to 1.71 Å, 2 Sr (1 at 2.60 to 2.65 and 1 at 3.15 to 3.22 Å) and 2 Ba at 2.71 to 2.78 Å", "O2, O3 and O7": "1 Cr at 1.70 to 1.71 Å, 1 Sr at 2.70 to 2.76 Å and 3 Ba at 2.72 to 2.95 Å", "O4": "1 Cr at 1.69 Å, 1 Sr at 2.57 Å and 3 Ba (1 at 3.11, 1 at 3.24 and 1 at 3.54 Å)", "O5": "1 Cr at 1.68 Å and 4 Ba (1 at 2.60, 1 at 3.03 and 2 at 3.42 to 3.43 Å)"}, "shortest_distances_of_other_pairs_Å": {"Sr–Cr": 3.46, "Ba–Cr": 3.48, "Ba–Sr": 3.65, "Cr–Cr": 3.87}, "lowest_mixture_of_other_formulas": [{"formula": "Ba3Cr2O8", "space_group": "C2", "share_of_atoms": 0.667, "formation_energy_eV_per_atom": -2.686, "structure_is_from": "the Materials Project"}, {"formula": "Sr3Cr2O8", "space_group": "C2", "share_of_atoms": 0.333, "formation_energy_eV_per_atom": -2.668, "structure_is_from": "the Materials Project"}], "energy_above_that_mixture_meV_per_atom": 7}, "notes_on_the_results": {"notes": ["A learned potential took the relaxation's first steps, and DFT finished it. Its relaxation looked for no distortion of lower symmetry, except any that an order of spins or orbitals brings. A separate calculation of its harmonic phonons, in the same method, gave an imaginary mode. That may mean that the crystal would distort at 0 K, but in a metal or a magnet it can also be only an error of that calculation. These values are for the structure as given.", "The crystal's relaxation began in space group R3m with 13 atoms in the primitive cell, and didn't keep that symmetry.", "Through its 10 O, Ba1 shares faces with 4 Ba and 3 Sr, edges with 3 Cr, and corners with 6 Ba and 4 Cr. Through its 12 O, Ba2 shares faces with 4 Ba and 4 Sr, and edges with 6 Ba and 6 Cr. Through its 10 O, Sr shares faces with 7 Ba, edges with 3 Cr, and corners with 6 Sr and 4 Cr. Through its 4 O, Cr1 shares edges with 6 Ba, and corners with 4 Sr. Through its 4 O, Cr2 shares edges with 3 Ba and 3 Sr, and corners with 4 Ba.", "Occupations of the d shells' natural orbitals, out of 1 for each spin, with U = 1 eV on Cr: Cr1, majority 0.96, 0.44 × 2, 0.41, 0.39 and minority 0.39, 0.37, 0.36, 0.33, 0.27; Cr2, majority 0.96, 0.44, 0.43, 0.42, 0.38 and minority 0.39, 0.38, 0.36, 0.33, 0.27.", "The electrons with a U may settle in several states, and this is the lowest that a search found in this cell. The orbitals with a U have less symmetry than the starting structure, and the atoms were free to follow.", "The band gap is indirect, from the zone-boundary point k = (0.5, 0.5, 0.5) to a point near k = (0.3, 0.43, −0.21). Both edges of the gap belong to the majority spin. The least direct gap within one spin lies at a point near k = (0.37, 0.45, −0.18). Here k is in the reciprocal axes of the conventional cell.", "In our tests on oxides of tetravalent or pentavalent Cr, so narrow a gap in r²SCAN with a U was typically a quarter of HSE06's. So it may be several times too narrow, though the only one that we could set against measurement was too wide."]}, "run_times": {"relaxation_and_ground_state": ["r²SCAN+U single point, 2 runs (13 atoms, 4×4×4 k-mesh, spin-polarised): 20 to 28 s each on 4 vCPUs (AMD EPYC 9R45).", "r²SCAN+U search for the lowest filling of the orbitals, 3 runs (13 atoms, spin-polarised, light settings): from 16 s (18 k-points) to 3.0 min (16 k-points) on 4 vCPUs, summing to 5.5 min.", "r²SCAN+U single point, 18 runs: from 14 s (13 atoms, 32 k-points, spin-polarised, light settings) to 5.1 min (13 atoms, 256 k-points, spin-polarised) on 4 vCPUs, summing to 21 min.", "r²SCAN+U single point, 12 runs (spin-polarised): from 9 s (13 atoms, 80 k-points, light settings) to 1.7 min (52 atoms, 64 k-points) on 16 vCPUs, summing to 5.1 min.", "r²SCAN+U single point (52 atoms, 20 k-points, spin-polarised, light settings): 5 s on one H100 GPU.", "r²SCAN+U relaxation, 2 runs (13 atoms, spin-polarised): 2.4 min (100 k-points, 9 steps) and 12 min (108 k-points, 11 steps) on 4 vCPUs (AMD EPYC).", "r²SCAN+U relaxation, 3 runs (13 atoms, spin-polarised): from 33 s (100 k-points, 4 steps) to 82 s (245 k-points, 2 steps) on 16 vCPUs, summing to 2.5 min.", "r²SCAN+U single point with band energies (13 atoms, 256 k-points, bands at 380 k-points, spin-polarised): 6 s on one H100 GPU.", "r²SCAN+U single point with band energies (13 atoms, 256 k-points, bands at 52 k-points, spin-polarised): 25 s on 16 vCPUs (AMD EPYC).", "Together these used 4.9 vCPU-hours and 11 s of an H100."]}}